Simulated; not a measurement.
{"formula": "Al2TiCl8", "space_group": "C2/c", "property": "infrared spectrum", "method": {"name": "r²SCAN+U+rVV10 (U = 1.4 eV on Ti), from the harmonic vibrations at Γ and the Born charges, with those charges from Berry phases, and with the electronic permittivity in HSE06", "program": "dft", "known_error": "In our tests of r²SCAN on 200 measured infrared and Raman lines of 41 crystals, half of the frequencies were within 1.6% and nine in ten within 7%, soft ones worst, but no intensity was compared with a measurement; none of those tests was on a magnet."}, "notes": ["In our tests HSE06's electronic permittivity was 5% below the measured one in MnO, and 7 to 25% below PBEsol+U's in four oxides.", "By symmetry, the optical modes are 16Ag + 17Bg, seen in Raman spectra alone; and 15Au + 15Bu, seen in infrared spectra alone.", "Only a few kinds of bond are examined in naming a mode's motion, so it may also stretch others.", "The lines are at their harmonic, transverse frequencies. Stability away from Γ wasn't calculated. Intensities are areas, averaged over directions and for a mole of the formula as it's written. A relative one has the largest as 100, and is null where symmetry forbids the line. Brackets give the direction of the field that is absorbed. Only the main shares of the kinetic energy are given.", "The remaining notes are on the crystal's structure and ground state.", "In our tests on five chlorides and bromides, the gap in r²SCAN with a U was up to 1.5 eV too narrow.", "r²SCAN+U+rVV10 can choose the wrong magnetic order, or give one to a crystal that really has none."], "values": {"infrared_active_lines": 30, "strongest_line_cm-1": 468, "its_intensity_km_per_mol": 600, "total_intensity_km_per_mol": 2100, "highest_polar_longitudinal_frequency_cm-1": 572, "lines": [{"frequency_cm-1": 46, "symmetry": "Bg", "relative_intensity": null, "raman_active": true, "kinetic_energy": "Cl 78%, Ti 19%", "motion": "turns AlCl₄ groups"}, {"frequency_cm-1": 55, "symmetry": "Bg", "relative_intensity": null, "raman_active": true, "kinetic_energy": "Cl 83%", "motion": "shifts AlCl₄ groups"}, {"frequency_cm-1": 56, "symmetry": "Ag", "relative_intensity": null, "raman_active": true, "kinetic_energy": "Cl 94%", "motion": "turns AlCl₄ groups"}, {"frequency_cm-1": 56, "symmetry": "Bu (⊥ b)", "relative_intensity": 0, "raman_active": false, "kinetic_energy": "Cl 82%", "motion": "shifts AlCl₄ groups"}, {"frequency_cm-1": 61, "symmetry": "Ag", "relative_intensity": null, "raman_active": true, "kinetic_energy": "Cl 78%, Ti 15%"}, {"frequency_cm-1": 62, "symmetry": "Bg", "relative_intensity": null, "raman_active": true, "kinetic_energy": "Cl 87%", "motion": "turns AlCl₄ groups"}, {"frequency_cm-1": 66, "symmetry": "Au (∥ b)", "relative_intensity": 0, "raman_active": false, "kinetic_energy": "Cl 84%", "motion": "shifts AlCl₄ groups"}, {"frequency_cm-1": 77, "symmetry": "Bg", "relative_intensity": null, "raman_active": true, "kinetic_energy": "Cl 76%, Al 18%", "motion": "shifts AlCl₄ groups"}, {"frequency_cm-1": 78, "symmetry": "Ag", "relative_intensity": null, "raman_active": true, "kinetic_energy": "Cl 84%", "motion": "shifts AlCl₄ groups"}, {"frequency_cm-1": 78, "symmetry": "Bu (⊥ b)", "relative_intensity": 0, "raman_active": false, "kinetic_energy": "Cl 94%", "motion": "turns AlCl₄ groups"}, {"frequency_cm-1": 81, "symmetry": "Bg", "relative_intensity": null, "raman_active": true, "kinetic_energy": "Cl 85%"}, {"frequency_cm-1": 87, "symmetry": "Au (∥ b)", "relative_intensity": 0, "raman_active": false, "kinetic_energy": "Cl 99%", "motion": "turns AlCl₄ groups"}, {"frequency_cm-1": 89, "symmetry": "Ag", "relative_intensity": null, "raman_active": true, "kinetic_energy": "Cl 84%"}, {"frequency_cm-1": 91, "symmetry": "Au (∥ b)", "relative_intensity": 0, "raman_active": false, "kinetic_energy": "Cl 94%"}, {"frequency_cm-1": 92, "symmetry": "Bu (⊥ b)", "relative_intensity": 0, "raman_active": false, "kinetic_energy": "Cl 86%", "motion": "turns AlCl₄ groups"}, {"frequency_cm-1": 95, "symmetry": "Au (∥ b)", "relative_intensity": 0, "raman_active": false, "kinetic_energy": "Cl 85%"}, {"frequency_cm-1": 103, "symmetry": "Bg", "relative_intensity": null, "raman_active": true, "kinetic_energy": "Cl 85%"}, {"frequency_cm-1": 103, "symmetry": "Ag", "relative_intensity": null, "raman_active": true, "kinetic_energy": "Cl 86%"}, {"frequency_cm-1": 113, "symmetry": "Bg", "relative_intensity": null, "raman_active": true, "kinetic_energy": "Cl 90%", "motion": "bends AlCl₄ groups"}, {"frequency_cm-1": 118, "symmetry": "Ag", "relative_intensity": null, "raman_active": true, "kinetic_energy": "Cl 81%"}, {"frequency_cm-1": 119, "symmetry": "Bu (⊥ b)", "relative_intensity": 5, "raman_active": false, "kinetic_energy": "Cl 81%"}, {"frequency_cm-1": 120, "symmetry": "Ag", "relative_intensity": null, "raman_active": true, "kinetic_energy": "Cl 84%", "motion": "bends AlCl₄ groups"}, {"frequency_cm-1": 123, "symmetry": "Au (∥ b)", "relative_intensity": 1, "raman_active": false, "kinetic_energy": "Cl 88%"}, {"frequency_cm-1": 130, "symmetry": "Bu (⊥ b)", "relative_intensity": 1, "raman_active": false, "kinetic_energy": "Cl 91%", "motion": "bends AlCl₄ groups"}, {"frequency_cm-1": 144, "symmetry": "Bu (⊥ b)", "relative_intensity": 3, "raman_active": false, "kinetic_energy": "Cl 75%, Al 16%", "motion": "bends AlCl₄ groups"}, {"frequency_cm-1": 148, "symmetry": "Bg", "relative_intensity": null, "raman_active": true, "kinetic_energy": "Cl 74%, Al 17%", "motion": "bends AlCl₄ groups"}, {"frequency_cm-1": 148, "symmetry": "Au (∥ b)", "relative_intensity": 0, "raman_active": false, "kinetic_energy": "Cl 88%", "motion": "bends AlCl₄ groups"}, {"frequency_cm-1": 150, "symmetry": "Ag", "relative_intensity": null, "raman_active": true, "kinetic_energy": "Cl 82%, Al 16%", "motion": "bends AlCl₄ groups"}, {"frequency_cm-1": 154, "symmetry": "Bu (⊥ b)", "relative_intensity": 3, "raman_active": false, "kinetic_energy": "Cl 77%, Al 15%", "motion": "bends AlCl₄ groups"}, {"frequency_cm-1": 162, "symmetry": "Au (∥ b)", "relative_intensity": 2, "raman_active": false, "kinetic_energy": "Cl 71%, Al 19%", "motion": "bends AlCl₄ groups"}, {"frequency_cm-1": 163, "symmetry": "Bu (⊥ b)", "relative_intensity": 1, "raman_active": false, "kinetic_energy": "Cl 79%", "motion": "bends AlCl₄ groups"}, {"frequency_cm-1": 164, "symmetry": "Bg", "relative_intensity": null, "raman_active": true, "kinetic_energy": "Cl 69%, Ti 18%", "motion": "bends AlCl₄ groups"}, {"frequency_cm-1": 169, "symmetry": "Au (∥ b)", "relative_intensity": 0, "raman_active": false, "kinetic_energy": "Cl 78%", "motion": "bends AlCl₄ groups"}, {"frequency_cm-1": 179, "symmetry": "Bg", "relative_intensity": null, "raman_active": true, "kinetic_energy": "Cl 80%", "motion": "bends AlCl₄ groups"}, {"frequency_cm-1": 181, "symmetry": "Ag", "relative_intensity": null, "raman_active": true, "kinetic_energy": "Cl 89%", "motion": "bends AlCl₄ groups"}, {"frequency_cm-1": 194, "symmetry": "Ag", "relative_intensity": null, "raman_active": true, "kinetic_energy": "Cl 98%", "motion": "bends AlCl₄ groups"}, {"frequency_cm-1": 196, "symmetry": "Bg", "relative_intensity": null, "raman_active": true, "kinetic_energy": "Cl 87%", "motion": "bends AlCl₄ groups"}, {"frequency_cm-1": 205, "symmetry": "Au (∥ b)", "relative_intensity": 0, "raman_active": false, "kinetic_energy": "Cl 95%", "motion": "bends AlCl₄ groups"}, {"frequency_cm-1": 210, "symmetry": "Bu (⊥ b)", "relative_intensity": 2, "raman_active": false, "kinetic_energy": "Cl 84%", "motion": "bends AlCl₄ groups"}, {"frequency_cm-1": 218, "symmetry": "Au (∥ b)", "relative_intensity": 0, "raman_active": false, "kinetic_energy": "Cl 90%", "motion": "bends AlCl₄ groups"}, {"frequency_cm-1": 241, "symmetry": "Ag", "relative_intensity": null, "raman_active": true, "kinetic_energy": "Cl 92%", "motion": "bends AlCl₄ groups"}, {"frequency_cm-1": 244, "symmetry": "Bu (⊥ b)", "relative_intensity": 15, "raman_active": false, "kinetic_energy": "Cl 54%, Ti 44%", "motion": "stretches Ti–Cl"}, {"frequency_cm-1": 249, "symmetry": "Bg", "relative_intensity": null, "raman_active": true, "kinetic_energy": "Cl 56%, Ti 42%", "motion": "stretches Ti–Cl"}, {"frequency_cm-1": 257, "symmetry": "Bu (⊥ b)", "relative_intensity": 24, "raman_active": false, "kinetic_energy": "Ti 52%, Cl 46%", "motion": "stretches Ti–Cl"}, {"frequency_cm-1": 259, "symmetry": "Ag", "relative_intensity": null, "raman_active": true, "kinetic_energy": "Ti 55%, Cl 44%", "motion": "stretches Ti–Cl"}, {"frequency_cm-1": 267, "symmetry": "Au (∥ b)", "relative_intensity": 19, "raman_active": false, "kinetic_energy": "Cl 51%, Ti 47%", "motion": "stretches Ti–Cl"}, {"frequency_cm-1": 267, "symmetry": "Bg", "relative_intensity": null, "raman_active": true, "kinetic_energy": "Ti 50%, Cl 47%", "motion": "stretches Ti–Cl"}, {"frequency_cm-1": 341, "symmetry": "Bg", "relative_intensity": null, "raman_active": true, "kinetic_energy": "Cl 98%", "motion": "stretches Al–Cl symmetrically"}, {"frequency_cm-1": 341, "symmetry": "Au (∥ b)", "relative_intensity": 2, "raman_active": false, "kinetic_energy": "Cl 99%", "motion": "stretches Al–Cl symmetrically"}, {"frequency_cm-1": 342, "symmetry": "Bu (⊥ b)", "relative_intensity": 4, "raman_active": false, "kinetic_energy": "Cl 98%", "motion": "stretches Al–Cl symmetrically"}, {"frequency_cm-1": 344, "symmetry": "Ag", "relative_intensity": null, "raman_active": true, "kinetic_energy": "Cl 99%", "motion": "stretches Al–Cl symmetrically"}, {"frequency_cm-1": 444, "symmetry": "Ag", "relative_intensity": null, "raman_active": true, "kinetic_energy": "Al 61%, Cl 38%", "motion": "stretches Al–Cl antisymmetrically"}, {"frequency_cm-1": 445, "symmetry": "Bg", "relative_intensity": null, "raman_active": true, "kinetic_energy": "Al 62%, Cl 37%", "motion": "stretches Al–Cl antisymmetrically"}, {"frequency_cm-1": 450, "symmetry": "Bu (⊥ b)", "relative_intensity": 52, "raman_active": false, "kinetic_energy": "Al 60%, Cl 39%", "motion": "stretches Al–Cl antisymmetrically"}, {"frequency_cm-1": 451, "symmetry": "Au (∥ b)", "relative_intensity": 21, "raman_active": false, "kinetic_energy": "Al 61%, Cl 38%", "motion": "stretches Al–Cl antisymmetrically"}, {"frequency_cm-1": 467, "symmetry": "Ag", "relative_intensity": null, "raman_active": true, "kinetic_energy": "Al 66%, Cl 33%", "motion": "stretches Al–Cl antisymmetrically"}, {"frequency_cm-1": 468, "symmetry": "Bu (⊥ b)", "relative_intensity": 100, "raman_active": false, "kinetic_energy": "Al 68%, Cl 31%", "motion": "stretches Al–Cl antisymmetrically"}, {"frequency_cm-1": 470, "symmetry": "Bg", "relative_intensity": null, "raman_active": true, "kinetic_energy": "Al 65%, Cl 33%", "motion": "stretches Al–Cl antisymmetrically"}, {"frequency_cm-1": 490, "symmetry": "Au (∥ b)", "relative_intensity": 0, "raman_active": false, "kinetic_energy": "Al 67%, Cl 33%", "motion": "stretches Al–Cl antisymmetrically"}, {"frequency_cm-1": 538, "symmetry": "Ag", "relative_intensity": null, "raman_active": true, "kinetic_energy": "Al 66%, Cl 34%", "motion": "stretches Al–Cl antisymmetrically"}, {"frequency_cm-1": 545, "symmetry": "Au (∥ b)", "relative_intensity": 69, "raman_active": false, "kinetic_energy": "Al 65%, Cl 34%", "motion": "stretches Al–Cl antisymmetrically"}, {"frequency_cm-1": 545, "symmetry": "Bu (⊥ b)", "relative_intensity": 22, "raman_active": false, "kinetic_energy": "Al 65%, Cl 34%", "motion": "stretches Al–Cl antisymmetrically"}, {"frequency_cm-1": 547, "symmetry": "Bg", "relative_intensity": null, "raman_active": true, "kinetic_energy": "Al 66%, Cl 34%", "motion": "stretches Al–Cl antisymmetrically"}]}, "structure": {"cell": {"a": 17.004, "b": 7.495, "c": 11.8, "beta": 131.48}, "sites": [["Al", "8f", 0.0924, 0.2427, 0.0364], ["Ti", "4e", 0, 0.4875, 0.25], ["Cl", "8f", 0.0663, 0.2611, 0.6825], ["Cl", "8f", 0.0893, 0.2418, 0.2176], ["Cl", "8f", 0.1592, 0.4891, 0.0347], ["Cl", "8f", 0.1697, 0.0133, 0.0525]], "relaxed_in": "r²SCAN+U+rVV10 (U = 1.4 eV on Ti)", "starting_structure": "a measured one from the Crystallography Open Database"}, "ground_state": {"method": "r²SCAN+U+rVV10", "program": "dft", "energy_above_hull_meV_per_atom": 21, "magnetic_order": "antiferromagnetic"}, "notes_on_the_results": {"notes": ["The Born charges, as means over directions and each element's atoms, are 2.43 for Al, 1.86 for Ti and −0.84 for Cl. A line's dipole needn't follow from the mean Born charges, since their principal values run from −1.70 to −0.40 for Cl."]}, "run_times": {"this_property": ["r²SCAN+U+rVV10 finite-difference Γ-point phonons with their ground state (22 atoms, 36 k-points, spin-polarised): 1.8 h on 16 vCPUs (AMD EPYC).", "r²SCAN+U+rVV10 single point with Berry-phase polarisation, 34 runs (22 atoms, 4×4×4 k-mesh, spin-polarised): 26 to 88 s each on 16 vCPUs, summing to 27 min.", "HSE06 single point (22 atoms, 12 k-points, spin-polarised): 5.7 min on 16 vCPUs (AMD EPYC).", "HSE06 DFPT permittivity and Born charges with their ground state (22 atoms, 12 k-points, further k-points of its own for the field's response, spin-polarised): 6.9 min on 32 vCPUs (Intel Xeon).", "Together these used 41 vCPU-hours."]}}